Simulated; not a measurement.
{"formula": "AuZnGa4", "space_group": "P222", "property": "orbital make-up of the electronic states", "method": {"name": "r²SCAN, with Löwdin's projections of the states", "program": "our DFT code", "known_error": "In our tests on 61 crystals, our DFT code and VASP agreed within 0.05 eV on a centre and 1 point on a share nine times in ten, but another choice of orbitals often changes a share by 10 to 60% of itself, and typically moves a centre by 0.1 eV, or by 0.3 for an early metal's d and 0.7 for a metal's p."}, "notes": ["Our DFT code projects the states on free atoms' orbitals, made orthogonal by Löwdin's method, and our own script averages over energy, so counts and shares are approximate.", "A shell's centre is the mean energy of the middle 80% of its filled states, over all its element's atoms, and its marks are the means around their 10% and 90% points. Its count includes its share of the bonds, so a formally empty shell has one too.", "In our tests against measurement (in arXiv:1505.05245 and arXiv:2007.11150), r²SCAN put the d states of Zn and Cd 1.6 to 3.2 eV too high.", "Energies are from the Fermi level, and states are counted down to −12 eV, or −17 for Zn 3d, Ga 4s and Ga 4p. A shell may have gaps between its marks, so its centre is a mean and needn't be a level. Weight in a distant band can pull a mark far out, and the centre too.", "Densities of states are of both spins, and are converged to about 5%, except beside narrow peaks and in dips. Those at the Fermi level are averaged over about 0.1 eV, so beside a steep edge they take in its tail.", "The rest of the states lies in shells that aren't named, such as most elements' outer s, or in no orbital, as between the atoms. Most metals' empty p shells aren't projected on, so their neighbours' counts and shares take in part of that weight.", "These states are calculated without spin–orbit coupling, which would split Au 5d."], "values": {"filled_shells": {"Au 5d": {"electrons_per_atom": 9.5, "centre_eV": -5.5, "lower_mark_eV": -6.8, "upper_mark_eV": -3.9}, "Zn 3d": {"electrons_per_atom": 9.9, "centre_eV": -8.01, "lower_mark_eV": -8.4, "upper_mark_eV": -7.4}, "Ga 4s": {"electrons_per_atom": 1.3, "centre_eV": -5.96, "lower_mark_eV": -10.0, "upper_mark_eV": -1.5}, "Ga 4p": {"electrons_per_atom": 2.1, "centre_eV": -4.16, "lower_mark_eV": -9.0, "upper_mark_eV": -0.7}}, "states_at_the_fermi_level_per_eV_per_atom": 0.31, "mean_states_per_eV_per_atom_in_ranges_from_the_fermi_level": {"−1.5 to 0 eV": 0.32, "−0.3 to 0 eV": 0.27, "0 to 0.3 eV": 0.35, "0 to 1.5 eV": 0.35}, "shares_at_the_fermi_level_percent": {"Ga 4p": 62, "Ga 4s": 20, "Au 5d": 5, "Zn 3d": 1, "the rest": 12}, "states_at_the_fermi_level_per_eV_per_atom_of_its_element": {"Au 5d": 0.1, "Zn 3d": 0.011, "Ga 4s": 0.093, "Ga 4p": 0.29}}, "structure": {"cell": {"a": 5.526, "b": 6.152, "c": 6.159}, "sites": [["Au", "1a", 0, 0, 0], ["Au", "1g", 0, 0.5, 0.5], ["Zn", "1b", 0.5, 0, 0], ["Zn", "1c", 0, 0.5, 0], ["Ga", "4u", 0.2494, 0.1543, 0.6504], ["Ga", "4u", 0.332, 0.337, 0.2249]], "relaxed_in": "r²SCAN", "starting_structure": "a calculated one from the Alexandria database"}, "ground_state": {"method": "r²SCAN", "program": "our DFT code", "energy_above_hull_meV_per_atom": 133, "magnetic_order": "none"}, "notes_on_the_results": {"notes": ["Within 1.5 eV of the Fermi level the density of states, per eV and atom and averaged over about 0.1 eV, is highest (0.40) at +1.05 eV. Within 1.5 eV of the Fermi level it is lowest (0.27) at −0.20 eV."]}, "run_times": {"this_property": ["Our DFT code, r²SCAN single point with density of states (12 atoms, 252 k-points, 1,452-point k-mesh for the density of states): 96 s on 16 vCPUs (Intel Xeon)."]}}